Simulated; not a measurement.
{"formula": "Cu2InBSe4", "space_group": "I-4", "property": "surface energy and band edges", "of": {"face": "(1 1 0)", "terminations": ["Se, with CuB at 0.13 Å beneath it as cut", "Se, with CuIn at 0.22 Å beneath it as cut"]}, "method": {"name": "r²SCAN on a slab, with HSE06 for the band edges that are marked so", "program": "dft", "known_error": "In our tests on ten faces, ionisation energies were on average 0.4 eV off in HSE06 and 0.8 in r²SCAN, and up to 1.1 and 1.7 too low (MgO), and seven faces' affinities 0.3 and 0.4 eV off on average, and up to 0.9 and 1.2; the surface energy is untested."}, "notes": ["The cut breaks 4.7 Cu–Se (2.40 to 2.46 Å), 2.4 B–Se (2.09 Å) and 2.4 In–Se (2.59 Å) bonds per nm², for the two new faces together.", "The slab's two sides differ, so its energy and stress are their means, and any pair of numbers is in the order of the terminations.", "The slab is bare and stoichiometric. A learned potential (PET-OMat) chose its cut and starting positions, from which r²SCAN relaxed it, with its middle held. A reconstruction may have been missed.", "The remaining notes are on the crystal's structure and ground state.", "r²SCAN puts Cu's and Ag's filled d levels too high, so such a compound's gap is typically 0.6 to 1.1 eV too narrow, and can close."], "structure": {"cell": {"a": 5.515, "c": 10.827}, "sites": [["Cu", "2a", 0, 0, 0], ["Cu", "2c", 0, 0.5, 0.25], ["In", "2b", 0, 0, 0.5], ["B", "2d", 0, 0.5, 0.75], ["Se", "8g", 0.2059, 0.2615, 0.8579]], "relaxed_in": "r²SCAN", "starting_structure": "a calculated one from the Open Quantum Materials Database", "slab": {"atoms": 40, "thickness_A": 19.5, "surface_cell": {"a": 6.67, "b": 6.67, "gamma": 108.5}}}, "values": {"mean_surface_energy_J_per_m2": 0.35, "ionisation_energy_eV": [5.31, 5.08], "electron_affinity_eV": [4.34, 4.11], "ionisation_energy_hse06_eV": [5.82, 5.61], "electron_affinity_hse06_eV": [4.1, 3.89], "mean_tensile_surface_stress_averaged_over_directions_N_per_m": 0.6, "outer_atoms_move_out_from_slab_middle_A": [{"Se": 0.06}, {"Se": 0.31}]}, "ground_state": {"method": "r²SCAN", "program": "dft", "energy_above_hull_meV_per_atom": 51, "magnetic_order": "none"}, "run_times": {"this_property": ["The learned potential PET-OMat, first guess at the structure, which DFT may not use (8 atoms): 13 s on 4 vCPUs (Intel Xeon).", "The learned potential PET-OMat, screening and relaxations of candidate slabs, 4 runs (at most 128 atoms): from 65 s (1 face) to 4.3 min (13 faces) on 16 vCPUs, summing to 8.2 min.", "r²SCAN single point, 22 runs: from 23 s (16 atoms, 108 k-points) to 20 min (144 atoms, 20 k-points, cell with vacuum) on 16 vCPUs, summing to 75 min.", "r²SCAN single point, 5 runs: from 35 s (8 atoms, 220 k-points) to 73 s (16 atoms, 132 k-points) on 4 vCPUs, summing to 4.5 min.", "r²SCAN single point, 4 runs: from 18 s (8 atoms, 216 k-points) to 2.4 min (24 atoms, 30 k-points, cell with vacuum) on 4 vCPUs, summing to 3.8 min.", "r²SCAN relaxation in a fixed cell (24 atoms, 16 k-points, cell with vacuum, 5 steps): 3.8 min on 4 vCPUs (Intel Xeon Platinum 8488C).", "r²SCAN relaxation in a fixed cell, 6 runs (cell with vacuum): from 71 s (72 atoms, 8 k-points, 6 steps) to 9.6 min (144 atoms, 4 k-points, 7 steps) on 16 vCPUs, summing to 18 min.", "r²SCAN relaxation in a fixed cell (24 atoms, 16 k-points, cell with vacuum, 6 steps): 5 s on one H100 GPU.", "r²SCAN single point with band energies, 4 runs (cell with vacuum): from 92 s (40 atoms, 30 k-points, bands at 29 k-points) to 6.4 min (144 atoms, 6 k-points, bands at 14 k-points) on 16 vCPUs, summing to 16 min.", "r²SCAN single point with band energies, 2 runs (8 atoms, bands at 1 k-point): 10 s (5×5×5 k-mesh) and 11 s (128 k-points) on 4 vCPUs (Intel Xeon).", "HSE06 single point with band energies (8 atoms, 5×5×5 k-mesh, bands at 2 k-points): 38 s on 16 vCPUs (AMD EPYC).", "HSE06 single point, 3 runs (cell with vacuum): from 64 s (24 atoms, 9 k-points) to 2.3 min (48 atoms, 6 k-points) on 16 vCPUs, summing to 5.5 min.", "Together these used 34 vCPU-hours and 5 s of an H100.", "These runs were for 6 cuts of its faces together."]}}